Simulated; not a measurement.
{"formula": "Rb3LaCe2Te6", "space_group": "C2/m", "property": "effective masses", "method": {"name": "r²SCAN+rVV10 without spin–orbit coupling or phonons, as the bare bands' conductivity masses, averaged over each edge's carriers at 300 K", "program": "The DFT code and BoltzTraP2 26.3.1"}, "notes": ["A carrier's mass is the harmonic mean over directions.", "The distance to the next band is the least at one k-point, among the states within 0.1 eV of the edge.", "Spin–orbit coupling on its heavy atoms can change the masses markedly.", "The moments are held in their order, which a real crystal may have lost at 300 K. Another order, even of nearly the same energy, can halve or double a heavy mass.", "Values are capped at 50 mₑ. A heavier mass is only rough, and the interpolation's noise can make it far too light.", "Coordinates of k are in the reciprocal axes of the conventional cell.", "The remaining notes are on the crystal's structure and ground state.", "r²SCAN leaves the 4f electron of trivalent Ce at the Fermi level, which can make an insulator a metal. A partly filled 4f shell has several states in r²SCAN, and a calculation can end in one that is up to 0.1 eV per atom above the lowest.", "r²SCAN+rVV10 can choose the wrong magnetic order, or give one to a crystal that really has none."], "caution": "Some of these results are doubtful; see the notes after them.", "values": {"electron_mass_mₑ": 25, "electron_masses_by_direction_mₑ": {"along a": 17, "along b": 17, "normal to the ab plane": "over 50"}, "electron_density_of_states_mass_mₑ": 22, "effective_density_of_conduction_states_at_300_K_per_cm3": 2.5e+21, "conduction_bottom_at": "zone-boundary point k = (0, 1, 0.5)", "distance_to_the_next_conduction_band_of_its_spin_eV": 0.0, "hole_mass_mₑ": "over 50", "hole_masses_by_direction_mₑ": {"at 16° from [10−1]": "over 50", "along b": "over 50", "at 11° from [101]": "over 50"}, "hole_density_of_states_mass_mₑ": 29, "effective_density_of_valence_states_at_300_K_per_cm3": 3.9e+21, "valence_top_at": "zone-boundary point k = (0, 1, 0)", "distance_to_the_next_valence_band_of_its_spin_eV": 0.82}, "structure": {"cell": {"a": 8.115, "b": 14.056, "c": 8.835, "beta": 107.83}, "sites": [["Rb", "2a", 0, 0, 0], ["Rb", "4g", 0, 0.3339, 0], ["La", "2d", 0, 0.5, 0.5], ["Ce", "4h", 0, 0.1667, 0.5], ["Te", "4i", 0.2339, 0, 0.7086], ["Te", "8j", 0.2374, 0.3322, 0.7088]], "relaxed_in": "r²SCAN+rVV10", "starting_structure": "a calculated one from the Alexandria database"}, "ground_state": {"method": "r²SCAN+rVV10", "program": "dft", "energy_above_hull_meV_per_atom": 0, "magnetic_order": "antiferromagnetic"}, "notes_on_the_results": {"notes": ["Electrons, whose edge lies at the zone-boundary point k = (0, 1, 0.5): 17.2 mₑ along a, 17.4 along b and 200 normal to the ab plane, with a harmonic mean of 24.8. Their density-of-states mass, with all bands and valleys, is 21.6 mₑ. At the edge's own wavevector, the next band of its spin lies 0.05 eV higher. Among the states within 0.1 eV of the edge, that vertical distance falls to zero.", "The valence band comes within 0.02 eV of its top at the zone-boundary point k = (0, 1, 0.5) too.", "Holes, whose edge lies at the zone-boundary point k = (0, 1, 0): 4900 mₑ at 16° from [10−1], 5600 along b and 9500 at 11° from [101], with a harmonic mean of 6200. Their band comes within 0.02 eV of that edge at the zone-boundary point k = (0, 1, 0.5), where the gap counts as direct. Their density-of-states mass, with all bands and valleys, is 28.7 mₑ. At the edge's own wavevector, the next band of its spin lies 1.11 eV lower. Among the states within 0.1 eV of the edge, that vertical distance falls to about 0.82 eV.", "HSE06 puts the conduction bottom at zone-boundary point k = (0.5, 0.5, −0.5), so the electrons' masses may differ from these.", "HSE06 puts the valence top at Γ, so the holes' masses may differ from these.", "The gap of these bands, 1.06 eV, is well under HSE06's, 2.26, so their edges may be other states than the real ones, or have other shapes.", "The conduction band may be cerium's 4f, which r²SCAN misplaces.", "The remaining notes are on the crystal's structure and ground state.", "Beside the open 4f shell of trivalent Ce, the gap in r²SCAN+rVV10 usually opens at the 4f levels, and one of this size was typically a third of HSE06's in our tests."], "on_the_method": {"known_error": "We have no test on magnets or on bands as narrow as its electrons' and holes', whose masses depend strongly on the functional, and whose real carriers often hop as small polarons."}}, "run_times": {"this_property": ["r²SCAN+rVV10 single point with band energies, 6 runs (12 atoms, 100 k-points, spin-polarised): from 2.2 min (bands at 1 k-point) to 8.5 min (bands at 320 k-points) on 16 vCPUs (Intel Xeon), summing to 29 min.", "BoltzTraP2, band interpolation and Boltzmann transport (12 atoms, 12 bands, 407 irreducible k-points): 6 s on 4 vCPUs (AMD EPYC).", "Together these used 7.8 vCPU-hours."]}}